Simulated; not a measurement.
{"series": "Core levels of the products of the adsorption of HBr on β-Ga₂O₃(010)", "what_changes": "how the surface is ended", "about": "These values are gathered from the members' own records, and the series may have further members that aren't given here. A pair of members is compared in the methods that have both. The methods disagree on it if two put it in opposite orders, each by more than any stated margin, and it's otherwise too close to tell if one is within that margin. Signs are counted likewise. A percentage is null where the mean size is within the margin. Agreement between methods doesn't show that they're right.", "quantities": [{"quantity": "Br 3d5/2 binding energy from the clean face's vacuum level, in eV", "methods_and_checks": ["Plane-wave PAW DFT in VASP 6.6.1, as the difference of total energies with and without a core hole, corrected on a surface for the hole's periodic images. Each functional takes the same structure, which r²SCAN+rVV10 in our DFT code relaxed, mostly from a learned potential's proposal. Each element's binding energies are tied to one measured line, so the functionals' agreement on their size shows little, and it's their changes between members that test them. The runs have a frozen core, and on our test molecules r²SCAN's 2p shifts of Al, Si, P and S were on average 6 to 7% larger than all-electron PySCF's, by up to 0.6 eV, and some metals' were off by as large a share or more. A small shift whose initial- and final-state parts nearly cancel can be off by a larger one. A member with unlike atoms of an element gives the sort that its note names. Unless the quantity names an element, that atom can be of another element from one member to the next, as the one that binds comes first. Outside metals each face has its own zero, its vacuum level, so a change of binding energy between faces includes that of their potentials, and spectra wouldn't show it as it stands. Members can differ in their site and coverage, and their own records have the known errors."], "members": [{"member": "bare β-Ga₂O₃(010)", "note": "3d5/2 of Br, bonded to 2 Ga of the surface; its sort is unchecked against measurements", "r²SCAN": 75.74, "HSE06": 75.77, "PBEsol": 75.73}, {"member": "hydroxylated β-Ga₂O₃(010), with 5.8 terminal OH and 5.8 bridging OH per nm²", "note": "3d5/2 of Br, bonded to Ga of the surface; its sort is unchecked against measurements", "r²SCAN": 73.68, "HSE06": 73.69, "PBEsol": 73.72}], "agreement": {"margin": 0.1, "all methods": {"on_each_member's_sign": {"agree": 2, "disagree": 0}, "on_each_pair's_order": {"agree": 1, "disagree": 0}}, "HSE06 against r²SCAN": {"on_each_member's_sign": {"agree": 2, "disagree": 0}, "on_each_pair's_order": {"agree": 1, "disagree": 0}, "mean_difference": 0.02, "mean_absolute_difference_as_percent_of_the_mean_size": 0.0, "mean_absolute_difference_in_changes_between_members_as_percent_of_their_mean_size": 1.0}, "PBEsol against r²SCAN": {"on_each_member's_sign": {"agree": 2, "disagree": 0}, "on_each_pair's_order": {"agree": 1, "disagree": 0}, "mean_difference": 0.015, "mean_absolute_difference_as_percent_of_the_mean_size": 0.0, "mean_absolute_difference_in_changes_between_members_as_percent_of_their_mean_size": 2.4}}}, {"quantity": "shift from free HBr's Br bonded to H, in eV", "methods_and_checks": ["Plane-wave PAW DFT in VASP 6.6.1, as the difference of total energies with and without a core hole, corrected on a surface for the hole's periodic images. Each functional takes the same structure, which r²SCAN+rVV10 in our DFT code relaxed, mostly from a learned potential's proposal. Each element's binding energies are tied to one measured line, so the functionals' agreement on their size shows little, and it's their changes between members that test them. The runs have a frozen core, and on our test molecules r²SCAN's 2p shifts of Al, Si, P and S were on average 6 to 7% larger than all-electron PySCF's, by up to 0.6 eV, and some metals' were off by as large a share or more. A small shift whose initial- and final-state parts nearly cancel can be off by a larger one. A member with unlike atoms of an element gives the sort that its note names. Unless the quantity names an element, that atom can be of another element from one member to the next, as the one that binds comes first. Outside metals each face has its own zero, its vacuum level, so a change of binding energy between faces includes that of their potentials, and spectra wouldn't show it as it stands. Members can differ in their site and coverage, and their own records have the known errors."], "members": [{"member": "bare β-Ga₂O₃(010)", "note": "3d5/2 of Br, bonded to 2 Ga of the surface; counted from free HBr's Br bonded to H; its sort is unchecked against measurements", "r²SCAN": -1.62, "HSE06": -1.59, "PBEsol": -1.63}, {"member": "hydroxylated β-Ga₂O₃(010), with 5.8 terminal OH and 5.8 bridging OH per nm²", "note": "3d5/2 of Br, bonded to Ga of the surface; counted from free HBr's Br bonded to H; its sort is unchecked against measurements", "r²SCAN": -3.68, "HSE06": -3.67, "PBEsol": -3.64}], "agreement": {"margin": 0.1, "all methods": {"on_each_member's_sign": {"agree": 2, "disagree": 0}, "on_each_pair's_order": {"agree": 1, "disagree": 0}}, "HSE06 against r²SCAN": {"on_each_member's_sign": {"agree": 2, "disagree": 0}, "on_each_pair's_order": {"agree": 1, "disagree": 0}, "mean_difference": 0.02, "mean_absolute_difference_as_percent_of_the_mean_size": 0.8, "mean_absolute_difference_in_changes_between_members_as_percent_of_their_mean_size": 1.0}, "PBEsol against r²SCAN": {"on_each_member's_sign": {"agree": 2, "disagree": 0}, "on_each_pair's_order": {"agree": 1, "disagree": 0}, "mean_difference": 0.015, "mean_absolute_difference_as_percent_of_the_mean_size": 0.9, "mean_absolute_difference_in_changes_between_members_as_percent_of_their_mean_size": 2.4}}}, {"quantity": "shift from the substrate's own line, of a surface atom that the species has changed, in eV", "methods_and_checks": ["Plane-wave PAW DFT in VASP 6.6.1, as the difference of total energies with and without a core hole, corrected on a surface for the hole's periodic images. Each functional takes the same structure, which r²SCAN+rVV10 in our DFT code relaxed, mostly from a learned potential's proposal. Each element's binding energies are tied to one measured line, so the functionals' agreement on their size shows little, and it's their changes between members that test them. The runs have a frozen core, and on our test molecules r²SCAN's 2p shifts of Al, Si, P and S were on average 6 to 7% larger than all-electron PySCF's, by up to 0.6 eV, and some metals' were off by as large a share or more. A small shift whose initial- and final-state parts nearly cancel can be off by a larger one. A member with unlike atoms of an element gives the sort that its note names. Unless the quantity names an element, that atom can be of another element from one member to the next, as the one that binds comes first. Outside metals each face has its own zero, its vacuum level, so a change of binding energy between faces includes that of their potentials, and spectra wouldn't show it as it stands. Members can differ in their site and coverage, and their own records have the known errors."], "members": [{"member": "bare β-Ga₂O₃(010)", "note": "2p3/2 of surface Ga bonded to 3 O, and to Br of the species; the mean of 1 at 0.15 and 1 at 0.91 in r²SCAN; its sort is unchecked against measurements", "r²SCAN": 0.53, "HSE06": 0.52, "PBEsol": 0.54}, {"member": "hydroxylated β-Ga₂O₃(010), with 5.8 terminal OH and 5.8 bridging OH per nm²", "note": "2p3/2 of surface Ga bonded to 5 O, and to Br of the species; its sort is unchecked against measurements", "r²SCAN": 0.01, "HSE06": 0.0, "PBEsol": 0.02}], "agreement": {"margin": 0.1, "all methods": {"on_each_member's_sign": {"agree": 1, "disagree": 0, "too_close_to_tell": 1}, "on_each_pair's_order": {"agree": 1, "disagree": 0}}, "HSE06 against r²SCAN": {"on_each_member's_sign": {"agree": 1, "disagree": 0, "too_close_to_tell": 1}, "on_each_pair's_order": {"agree": 1, "disagree": 0}, "mean_difference": -0.01, "mean_absolute_difference_as_percent_of_the_mean_size": 3.7, "mean_absolute_difference_in_changes_between_members_as_percent_of_their_mean_size": 0.0}, "PBEsol against r²SCAN": {"on_each_member's_sign": {"agree": 1, "disagree": 0, "too_close_to_tell": 1}, "on_each_pair's_order": {"agree": 1, "disagree": 0}, "mean_difference": 0.01, "mean_absolute_difference_as_percent_of_the_mean_size": 3.7, "mean_absolute_difference_in_changes_between_members_as_percent_of_their_mean_size": 0.0}}}]}